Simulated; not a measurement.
{"film": "phosphosilicate glass with one P to eight Si", "guest": "La", "method": "Plane-wave PAW DFT in our DFT code, at Γ, in fixed periodic cells with one added atom of the guest. Many starts were proposed by a learned potential, and r²SCAN found every structure here, with a cutoff of 330 eV, coarse grids and a held total spin. Energies are single points at those structures, with a free spin and the program's search for lower electronic states, in r²SCAN, r²SCAN+rVV10 and PBEsol at 570 eV, and in HSE06 and DD-PBE0 at 510 eV. (The cutoffs are smooth, and the program's warnings quote their upper ends, 10% higher.) Another method may prefer another site, spin or path than r²SCAN's. DD-PBE0 is PBE0 with 1/ε∞ of exact exchange, here 0.46. A full shell with a wide gap was tested for a magnetic state only in r²SCAN. There is no spin–orbit coupling, and no thermal or zero-point term. A cell's highest filled and lowest empty Kohn–Sham levels are given where they lie at the guest, shifted for its images, which can put them outside the gap.", "cells": "The film is modelled by 5 periodic cells, with no surface, which were chosen from 12 for a low energy and a wide gap. Each was built from chosen groups, with no dangling bond, by Wooten, Winer and Weaire's bond switching on our own rough springs, at a chosen 2.2 g/cm³, so its chemistry is assumed, and a deposited film has more defects. The learned potential PET-MAD-S 1.6 then relaxed each, with or without a brief anneal, and kept whichever of 50 or more local disturbances lowered it, and r²SCAN+rVV10 relaxed it to zero stress. This record uses 3 of them.", "check_against_measurements": "We found no measured energy of solution or charge level to check these against. Ten ions' bonds in silica, two silicate glasses and As₂Se₃ were a mean of 3.7% from those in X-ray absorption, and mostly too long, which missed our mark of 3%. The measured ions have compensating charges nearby, which these lack, and six are in a glass of another composition.", "known_errors": "Cells scatter by a median 0.14 eV, and in 10 trials another seed's first search moved the stablest energy by a mean of 0.15 eV (each about 6% of a typical one), and at worst by 0.65 eV. In cells four times as large, 9 energies at charge +1 moved by a mean of 0.02 eV (about 1%), 16 at +2 by 0.10 eV (2%), and 10 at higher charges by 0.25 eV (5%), and at worst by 0.53 eV. About a tenth of charged sites have a potential that is centred away from the guest, and can be further off. VASP's r²SCAN, at the same structures, differed from 21 energies of solution by a mean of 0.04 eV (1.5%). A search twice as hard found a site over 0.1 eV lower for 16 of 81 charges, and ended that much higher for 3. Real films have rarer and deeper sites, and other defects, than a few small cells do, and their density may differ.", "film_alone": {"atoms_in_a_cell": {"Si": 32, "P": 4, "O": 74}, "density_g_per_cm3": 2.31, "r²SCAN_permittivity_at_Γ_as_a_median_of_three_cells": {"static": 4.0, "optical": 2.19}, "gap_at_Γ_eV": {"r²SCAN": 6.0, "r²SCAN+rVV10": 5.88, "PBEsol": 5.3, "HSE06": 7.1, "DD-PBE0": 10.04}}, "definitions": "An energy of solution is that of moving one atom from its own crystal (fcc La, relaxed in each semilocal method on a dense mesh), or from the vacuum, to the lowest site found in a cell. Any electrons go to or from the middle of that method's gap. A real contact sets another Fermi level, and each eV higher adds the charge × 1 eV, so a negative energy needn't mean that the metal dissolves. A charge is the whole cell's, and needn't be the guest's oxidation state. Its images are corrected by Kumagai and Oba's scheme. Charges from 0 to +3 were tried. A learned potential relaxed over 100 starts in a cell, in its voids and its bonds, and at each charge r²SCAN relaxed the lowest few and some others. In cell 2 r²SCAN also started from low sites found there for Y. In cell 1 r²SCAN also started from low sites found there for Y. The guest replaces no atom, so a slow reaction with the film could end lower. A charge has values only if r²SCAN leaves no loose electron, hole or spin in the film in at least half of the cells, though the film's own bonds may take up or give a pair of electrons. A level under 0 or over the gap lies in a band. Two of the film's atoms count as bonded up to 0.33 Å over their covalent radii's sum, unless both are Si, Ge, B or P and they share two or more N, O or C neighbours. A bond is listed as broken or made only if their distance also changes by over 0.5 Å, and a metal's contacts with metals, Si or Ge aren't listed.", "stablest_charge_at_mid-gap": {"r²SCAN": "+1", "r²SCAN+rVV10": "+1", "PBEsol": "+1", "HSE06": "+1", "DD-PBE0": "+1"}, "its_mean_energy_of_solution_eV": {"from_its_crystal": {"r²SCAN": -3.79, "r²SCAN+rVV10": -4.0, "PBEsol": -3.42}, "from_the_free_atom": {"r²SCAN": -7.71, "r²SCAN+rVV10": -8.21, "PBEsol": -8.17, "HSE06": -7.7, "DD-PBE0": -7.98}}, "references'_moments_μB": {"the_free_atom": {"r²SCAN": 3.0, "r²SCAN+rVV10": 3.0, "PBEsol": 1.0, "HSE06": 1.0, "DD-PBE0": 3.0}}, "mean_charge_levels_over_the_valence_edge_eV": {"r²SCAN": {"+3/+1": 1.81, "+1/0": 4.6}, "r²SCAN+rVV10": {"+3/+1": 1.8, "+1/0": 4.58}, "PBEsol": {"+3/+1": 1.5, "+1/0": 4.37}, "HSE06": {"+3/+1": 2.73, "+1/0": 5.58}, "DD-PBE0": {"+3/+1": 4.65, "+1/0": 7.55}}, "methods_agree_on": {"the_stablest_charge": true, "the_sign_from_its_crystal": true, "the_sign_from_the_free_atom": true}, "by_charge": {"0": {"mean_from_its_crystal_eV": {"r²SCAN": -2.19, "r²SCAN+rVV10": -2.36, "PBEsol": -1.7}, "mean_from_the_free_atom_eV": {"r²SCAN": -6.11, "r²SCAN+rVV10": -6.57, "PBEsol": -6.45, "HSE06": -5.67, "DD-PBE0": -5.45}, "r²SCAN_lowest_sites": {"cell 1": {"from_its_crystal_eV": -2.77, "film's_bonds_changed": {"broken": {"P–O": 2}}, "neighbours_Å": "O 2.23, O 2.27, O 2.45, O 2.46, O 2.70, O 2.80, O 2.80", "guest's_Bader_charge_e": 2.24, "cell's_moment_μB": 1.0, "guest's_Hirshfeld_moment_μB": 0.03, "highest_filled_level": {"over_the_film's_valence_edge_eV": 3.68, "share_on_the_guest": 0.02}, "lowest_empty_level": {"over_the_film's_valence_edge_eV": 5.53, "share_on_the_guest": 0.17}, "atoms_within_3.6_Å_of_the_guest_xyz": "O 0.62 -0.21 -2.14; O -2.14 -0.16 -0.73; O 0.28 -1.76 1.68; O 2.25 -0.90 0.45; O 1.89 1.89 -0.39; O -0.06 -2.47 -1.31; O -0.33 2.75 0.41; P 1.78 -1.69 1.64; P 0.66 -1.68 -2.68; Si 1.15 3.32 -0.04; O -2.50 2.04 1.48"}, "cell 2": {"from_its_crystal_eV": -1.82, "film's_bonds_changed": {"broken": {"P–O": 2}}, "neighbours_Å": "O 2.16, O 2.29, O 2.35, O 2.46, O 2.94, O 3.13", "guest's_Bader_charge_e": 2.2, "cell's_moment_μB": 1.0, "guest's_Hirshfeld_moment_μB": 0.03, "highest_filled_level": {"over_the_film's_valence_edge_eV": 3.87, "share_on_the_guest": 0.02}, "lowest_empty_level": {"over_the_film's_valence_edge_eV": 5.7, "share_on_the_guest": 0.22}, "atoms_within_3.6_Å_of_the_guest_xyz": "O 0.82 1.58 1.22; O -0.63 1.51 -1.59; O -1.14 -0.75 1.92; O -2.45 0.17 0.07; O 1.92 -1.36 1.76; O 0.20 -3.08 0.53; P -2.67 -0.72 1.60; O 1.70 1.25 -2.63; Si 0.20 3.01 1.55; Si 0.40 2.29 -2.51; Si 1.74 -2.81 1.01; O -1.34 3.13 0.99"}, "cell 3": {"from_its_crystal_eV": -1.97, "film's_bonds_changed": {"broken": {"P–O": 2}}, "neighbours_Å": "O 2.18, O 2.20, O 2.35, O 2.67, O 2.72, O 2.85, O 3.12", "guest's_Bader_charge_e": 2.21, "cell's_moment_μB": 1.0, "guest's_Hirshfeld_moment_μB": 0.04, "highest_filled_level": {"over_the_film's_valence_edge_eV": 3.4, "share_on_the_guest": 0.03}, "lowest_empty_level": {"over_the_film's_valence_edge_eV": 5.16, "share_on_the_guest": 0.09}, "atoms_within_3.6_Å_of_the_guest_xyz": "O 0.40 -0.89 1.96; O -0.64 -1.24 -1.71; O -1.21 1.56 1.28; O -2.66 -0.02 0.05; O 2.21 0.89 -1.30; O 0.09 2.12 -1.91; P -2.45 0.68 1.66; O 2.42 -1.66 -1.05; O -2.28 1.19 -2.32; Si 1.70 2.30 -1.98; Si 2.75 -0.48 -2.10; Si -0.13 -2.14 2.77"}}}, "+1": {"mean_from_its_crystal_eV": {"r²SCAN": -3.79, "r²SCAN+rVV10": -4.0, "PBEsol": -3.42}, "mean_from_the_free_atom_eV": {"r²SCAN": -7.71, "r²SCAN+rVV10": -8.21, "PBEsol": -8.17, "HSE06": -7.7, "DD-PBE0": -7.98}, "r²SCAN_lowest_sites": {"cell 1": {"from_its_crystal_eV": -3.79, "charge_correction_in_that_eV": 0.49, "film's_bonds_changed": {"broken": {"P–O": 1}}, "neighbours_Å": "O 2.25, O 2.38, O 2.38, O 2.43, O 2.67, O 2.71", "guest's_Bader_charge_e": 2.26, "cell's_moment_μB": 0, "highest_filled_level": {"over_the_film's_valence_edge_eV": 0.23, "share_on_the_guest": 0.03}, "lowest_empty_level": {"over_the_film's_valence_edge_eV": 4.57, "share_on_the_guest": 0.86}, "atoms_within_3.6_Å_of_the_guest_xyz": "O 0.56 -0.50 -2.12; O -2.11 -0.19 -1.08; O 0.15 -2.00 1.29; O 2.19 -0.71 0.78; O -0.29 2.63 0.39; O 1.99 1.81 -0.36; P 1.59 -1.76 1.68; O 0.05 -2.79 -1.34; P 0.26 -1.89 -2.73; O -2.46 1.90 1.43; Si 1.19 3.21 -0.06; P -2.55 -0.94 -2.29"}, "cell 2": {"from_its_crystal_eV": -4.02, "charge_correction_in_that_eV": 0.46, "film's_bonds_changed": {"broken": {"Si–O": 2, "P–O": 1}, "made": {"Si–O": 2}}, "neighbours_Å": "O 2.15, O 2.22, O 2.38, O 2.73, O 2.77, O 2.87", "guest's_Bader_charge_e": 2.25, "cell's_moment_μB": 0, "lowest_empty_level": {"over_the_film's_valence_edge_eV": 4.82, "share_on_the_guest": 0.88}, "atoms_within_3.6_Å_of_the_guest_xyz": "O -2.00 0.14 0.77; O 0.29 1.85 1.19; O -0.03 -2.18 0.95; O 0.75 1.01 -2.43; O -1.57 0.09 -2.28; O 0.89 -0.01 2.73; Si 0.45 1.59 2.75; Si -0.64 0.92 -3.34; Si -2.99 1.12 1.54"}, "cell 3": {"from_its_crystal_eV": -3.55, "charge_correction_in_that_eV": 0.48, "film's_bonds_changed": {"broken": {"P–O": 1}}, "neighbours_Å": "O 2.14, O 2.31, O 2.50, O 2.64, O 2.68, O 2.85, O 2.89, O 3.01", "guest's_Bader_charge_e": 2.25, "cell's_moment_μB": 0, "highest_filled_level": {"over_the_film's_valence_edge_eV": 0.92, "share_on_the_guest": 0.02}, "lowest_empty_level": {"over_the_film's_valence_edge_eV": 4.69, "share_on_the_guest": 0.89}, "atoms_within_3.6_Å_of_the_guest_xyz": "O -0.48 0.93 -1.87; O 0.85 2.10 0.47; O -1.67 -1.54 -1.04; O 2.37 0.73 -0.89; O -0.34 0.21 2.65; O 2.48 -1.12 0.83; O -1.98 1.64 1.32; O 0.73 -1.29 -2.62; Si -0.02 0.10 -3.13; P 2.29 2.28 -0.05; Si 3.36 -0.45 -0.36; Si -1.28 1.56 2.77"}}}, "+2": {"mean_from_its_crystal_eV": {"r²SCAN": -1.38, "r²SCAN+rVV10": -1.63, "PBEsol": -0.92}, "mean_from_the_free_atom_eV": {"r²SCAN": -5.3, "r²SCAN+rVV10": -5.85, "PBEsol": -5.66, "HSE06": -5.51, "DD-PBE0": -6.16}, "r²SCAN_lowest_sites": {"cell 1": {"from_its_crystal_eV": -1.24, "charge_correction_in_that_eV": 1.71, "film's_bonds_changed": {"broken": {"P–O": 1}}, "neighbours_Å": "O 2.36, O 2.38, O 2.40, O 2.40, O 2.59, O 2.63, O 3.20", "guest's_Bader_charge_e": 2.29, "cell's_moment_μB": 1.0, "guest's_Hirshfeld_moment_μB": 0.02, "lowest_empty_level": {"over_the_film's_valence_edge_eV": 0.89, "share_on_the_guest": 0.03}, "atoms_within_3.6_Å_of_the_guest_xyz": "O 0.20 -2.19 0.87; O -1.99 -0.43 -1.24; O 0.69 -0.89 -2.12; O 2.18 -0.76 0.64; O -0.29 2.57 0.21; O 1.97 1.65 -0.55; P 1.59 -1.91 1.43; O -2.44 1.70 1.18; Si 1.20 3.09 -0.26; O 1.31 -1.40 2.87; P 0.20 -2.18 -2.69; Si -1.92 2.97 0.32"}, "cell 2": {"from_its_crystal_eV": -1.28, "charge_correction_in_that_eV": 1.68, "film's_bonds_changed": {"broken": {"Si–O": 2, "P–O": 1}, "made": {"Si–O": 2}}, "neighbours_Å": "O 2.19, O 2.21, O 2.36, O 2.71, O 2.84, O 2.88", "guest's_Bader_charge_e": 2.27, "cell's_moment_μB": 1.0, "atoms_within_3.6_Å_of_the_guest_xyz": "O -2.08 0.18 0.65; O 0.21 1.83 1.21; O -0.11 -2.14 0.98; O 0.69 1.02 -2.41; O -1.62 0.10 -2.32; O 0.86 -0.01 2.75; Si 0.41 1.60 2.77; Si -2.94 1.16 1.54; Si -0.68 0.96 -3.35"}, "cell 3": {"from_its_crystal_eV": -1.6, "charge_correction_in_that_eV": 1.7, "film's_bonds_changed": {"broken": {"P–O": 1}}, "neighbours_Å": "O 2.12, O 2.38, O 2.53, O 2.63, O 2.81, O 2.84, O 2.96, O 3.02", "guest's_Bader_charge_e": 2.28, "cell's_moment_μB": 1.0, "guest's_Hirshfeld_moment_μB": 0.01, "highest_filled_level": {"over_the_film's_valence_edge_eV": -1.0, "share_on_the_guest": 0.01}, "lowest_empty_level": {"over_the_film's_valence_edge_eV": 1.49, "share_on_the_guest": 0.02}, "atoms_within_3.6_Å_of_the_guest_xyz": "O -0.28 1.05 -1.82; O -1.55 -1.47 -1.04; O 1.07 2.26 0.38; O -0.23 0.41 2.59; O 2.58 -0.83 0.74; O -1.83 1.80 1.20; O 2.59 0.94 -1.09; O 0.87 -1.12 -2.67; Si 0.11 0.27 -3.16; P 2.32 2.37 -0.43; Si -1.18 1.76 2.69; Si 3.52 -0.28 -0.44"}}}, "+3": {"mean_from_its_crystal_eV": {"r²SCAN": -1.4, "r²SCAN+rVV10": -1.71, "PBEsol": -1.12}, "mean_from_the_free_atom_eV": {"r²SCAN": -5.33, "r²SCAN+rVV10": -5.92, "PBEsol": -5.87, "HSE06": -6.05, "DD-PBE0": -7.24}, "r²SCAN_lowest_sites": {"cell 1": {"from_its_crystal_eV": -1.11, "charge_correction_in_that_eV": 3.61, "film's_bonds_changed": {"broken": {"Si–O": 1}, "made": {"Si–O": 1}}, "neighbours_Å": "O 2.18, O 2.32, O 2.61, O 2.66, O 2.69, O 2.75, O 3.28", "guest's_Bader_charge_e": 2.31, "cell's_moment_μB": 0, "lowest_empty_level": {"over_the_film's_valence_edge_eV": 2.19, "share_on_the_guest": 0.96}, "atoms_within_3.6_Å_of_the_guest_xyz": "O -1.89 -0.13 1.08; O 0.50 1.90 -1.25; O 2.01 0.75 1.49; O -0.55 -2.57 0.44; O 2.46 -1.05 -0.17; O -1.06 -1.71 -1.88; Si -2.97 1.04 0.84; O 0.19 2.18 2.45; O -2.04 2.40 1.07; Si 3.25 -0.23 1.03; Si -1.27 -3.06 -0.95; O 0.37 -2.02 2.79; Si -0.77 -2.86 2.04"}, "cell 2": {"from_its_crystal_eV": -0.97, "charge_correction_in_that_eV": 3.49, "film's_bonds_changed": {"broken": {"Si–O": 1}, "made": {"Si–O": 2}}, "neighbours_Å": "O 2.31, O 2.33, O 2.46, O 2.58, O 2.79, O 2.82", "guest's_Bader_charge_e": 2.33, "cell's_moment_μB": 0, "lowest_empty_level": {"over_the_film's_valence_edge_eV": 1.82, "share_on_the_guest": 0.96}, "atoms_within_3.6_Å_of_the_guest_xyz": "O -0.38 -0.18 2.27; O 0.36 -1.82 -1.40; O 1.88 1.26 -0.96; O 2.27 -1.23 0.06; O 0.03 2.75 -0.51; O -2.20 1.59 -0.76; O -2.05 -2.07 -1.27; Si 1.96 -2.14 -1.33; P 1.59 2.72 -0.85; Si -1.26 2.66 -1.57; O -0.97 -0.62 -3.14; Si -1.02 -2.14 -2.57; O -0.71 1.93 -2.89"}, "cell 3": {"from_its_crystal_eV": -2.13, "charge_correction_in_that_eV": 3.34, "film's_bonds_changed": {"broken": {"Si–O": 2}, "made": {"Si–O": 2}}, "neighbours_Å": "O 2.14, O 2.35, O 2.42, O 2.79, O 2.82, O 2.99, O 3.03", "guest's_Bader_charge_e": 2.34, "cell's_moment_μB": 0, "lowest_empty_level": {"over_the_film's_valence_edge_eV": 2.79, "share_on_the_guest": 0.96}, "atoms_within_3.6_Å_of_the_guest_xyz": "O -0.76 -0.64 -1.89; O -1.00 0.05 2.13; O 1.92 0.49 1.38; O 1.75 1.63 -1.45; O -0.19 2.75 0.60; O -1.53 -2.52 0.52; O 1.08 -2.80 0.45; O 3.42 -0.34 -0.88; P -1.08 -0.90 3.27"}}}}, "doubts": ["Some of these results are doubtful; see the notes after them."], "notes_on_the_results": {"doubts": ["At charge +2 in cell 2, in r²SCAN, r²SCAN+rVV10, PBEsol and HSE06, a hole lies in the film, or in a new bond between its anions.", "At charge +2 in cell 2, in DD-PBE0, much of the spin lies in the film, away from the guest.", "At charge +2 in cell 3, the program questions the state or energy in r²SCAN, r²SCAN+rVV10 and PBEsol (unconfirmed_state)."]}, "run_times": ["the guest's starting places, by geometry alone, 3 runs: 11 to 12 s each on 4 vCPUs (AMD EPYC).", "relaxations with a learned potential, and not DFT, 24 runs (111 atoms): 4 to 35 s each on one shared H100.", "relaxations at each charge, in r²SCAN at the searches' cutoff, in our DFT code, 3 runs (111 atoms): 115 to 137 s each on one H200.", "relaxations at each charge, in r²SCAN at the searches' cutoff, in our DFT code, 10 runs (111 atoms): 114 to 1,015 s each on 4 vCPUs (AMD EPYC, AMD EPYC 9755, Intel Xeon).", "relaxations of the film with the guest taken out, in r²SCAN at the searches' cutoff, in our DFT code, 8 runs (110 atoms): 178 to 931 s each on 4 vCPUs (AMD EPYC 9755, Intel Xeon).", "single points in r²SCAN, with the search for lower states, in our DFT code, 8 runs (110 atoms): 62 to 241 s each on 8 vCPUs (AMD EPYC 9755, Intel Xeon).", "single points in r²SCAN, then r²SCAN+rVV10, then PBEsol, with the search for lower states, in our DFT code, 15 runs (110 to 111 atoms): 50 to 849 s each on 8 vCPUs (AMD EPYC, AMD EPYC 9755, Intel Xeon).", "single points in HSE06, then DD-PBE0, with the search for lower states, in our DFT code, 3 runs (110 atoms): 14 to 17 s each on one H200.", "single points in HSE06, then DD-PBE0, with the search for lower states, in our DFT code, 12 runs (111 atoms): 15 to 36 s each on one H100.", "the free atom in r²SCAN, in our DFT code (1 atoms): 119 s on 8 vCPUs (AMD EPYC).", "the free atom in r²SCAN+rVV10, in our DFT code (1 atoms): 150 s on 8 vCPUs (AMD EPYC).", "the free atom in PBEsol, in our DFT code (1 atoms): 238 s on 8 vCPUs (AMD EPYC).", "the free atom in HSE06, in our DFT code (1 atoms): 66 s on 8 vCPUs (AMD EPYC).", "the free atom in DD-PBE0, in our DFT code (1 atoms): 696 s on 8 vCPUs (AMD EPYC).", "the guest's own crystal, relaxed in r²SCAN, in our DFT code (1 atoms): 37 s on 8 vCPUs (AMD EPYC).", "the guest's own crystal, relaxed in r²SCAN+rVV10, in our DFT code (1 atoms): 22 s on 8 vCPUs (AMD EPYC).", "the guest's own crystal, relaxed in PBEsol, in our DFT code (1 atoms): 11 s on 8 vCPUs (AMD EPYC)."]}